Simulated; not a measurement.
{"formula": "La9In4C", "space_group": "I4/m", "property": "orbital make-up of the electronic states", "method": {"name": "r²SCAN, with Löwdin's projections of the states", "program": "our DFT code", "known_error": "In our tests on 61 crystals, our DFT code and VASP agreed within 0.05 eV on a centre and 1 point on a share nine times in ten, but another choice of orbitals often changes a share by 10 to 60% of itself, and typically moves a centre by 0.1 eV, or by 0.3 for an early metal's d and 0.7 for a metal's p."}, "notes": ["Our DFT code projects the states on free atoms' orbitals, made orthogonal by Löwdin's method, and our own script averages over energy, so counts and shares are approximate.", "A shell's centre is the mean energy of the middle 80% of its filled states, over all its element's atoms, and its marks are the means around their 10% and 90% points. Its count includes its share of the bonds, so a formally empty shell has one too.", "Energies are from the Fermi level, and states are counted down to −12 eV, or −17 for La 5d, In 5s, In 5p and C 2p. A shell may have gaps between its marks, so its centre is a mean and needn't be a level. Weight in a distant band can pull a mark far out, and the centre too.", "Densities of states are of both spins, and are converged to about 5%, except beside narrow peaks and in dips. Those at the Fermi level are averaged over about 0.1 eV, so beside a steep edge they take in its tail.", "The rest of the states lies in shells that aren't named, such as most elements' outer s, or in no orbital, as between the atoms. Most metals' empty p shells aren't projected on, so their neighbours' counts and shares take in part of that weight.", "The d shell of La is wide enough to take in part of the neighbours' states, so its weight in the filled states and at the Fermi level can be too high.", "The f shell of La is empty in the free atom, so its count is mixed in from other states, and its weight in the filled states and at the Fermi level depends much on the projection.", "These states are calculated without spin–orbit coupling, which would split In 5p.", "The remaining notes are on the crystal's structure and ground state.", "r²SCAN can give a metal moments that are too large, or that the real one lacks, and can choose the wrong order."], "caution": "The crystal's structure or ground state is in some doubt; see the notes after the results.", "structure": {"cell": {"a": 12.902, "c": 5.465}, "sites": [["La", "2a", 0, 0, 0], ["La", "8h", 0.0979, 0.376, 0], ["La", "8h", 0.3263, 0.5996, 0], ["In", "8h", 0.1106, 0.7619, 0], ["C", "2b", 0, 0, 0.5]], "relaxed_in": "r²SCAN", "starting_structure": "a calculated one, made by putting other elements into a structure from the Materials Project or the Crystallography Open Database and relaxing it with the learned potential PET-OMat"}, "values": {"filled_shells": {"La 5d": {"electrons_per_atom": 2.0, "centre_eV": -1.42, "lower_mark_eV": null, "upper_mark_eV": -0.3}, "La 4f": {"electrons_per_atom": 0.1, "centre_eV": -1.0, "lower_mark_eV": -3.1, "upper_mark_eV": -0.2}, "In 5s": {"electrons_per_atom": 1.2, "centre_eV": -5.24, "lower_mark_eV": -5.7, "upper_mark_eV": -4.3}, "In 5p": {"electrons_per_atom": 2.2, "centre_eV": -1.19, "lower_mark_eV": -2.2, "upper_mark_eV": -0.4}, "C 2p": {"electrons_per_atom": 3.1, "centre_eV": -1.83, "lower_mark_eV": -2.6, "upper_mark_eV": -0.9}}, "states_at_the_fermi_level_per_eV_per_atom": 0.6, "mean_states_per_eV_per_atom_in_ranges_from_the_fermi_level": {"−1.5 to 0 eV": 0.98, "−0.3 to 0 eV": 0.61, "0 to 0.3 eV": 0.88, "0 to 1.5 eV": 1.31}, "shares_at_the_fermi_level_percent": {"La 5d": 75, "In 5p": 12, "La 4f": 6, "In 5s": 1, "C 2p": 1, "the rest": 6}, "states_at_the_fermi_level_per_eV_per_atom_of_its_element": {"La 5d": 0.69, "La 4f": 0.056, "In 5s": 0.017, "In 5p": 0.24, "C 2p": 0.052}}, "ground_state": {"method": "r²SCAN", "program": "our DFT code", "energy_above_hull_meV_per_atom": 18, "magnetic_order": "antiferromagnetic", "kind_of_order_is_decided_in_this_method": false}, "notes_on_the_results": {"notes": ["Part of La 5d lies far down, among the s bands, which pull its lower mark down to −4.5 eV, so that isn't given as a value.", "Within 1.5 eV of the Fermi level the density of states, per eV and atom and averaged over about 0.1 eV, is highest (2.46) at the upper end of that range. Within 1.5 eV of the Fermi level it is lowest (0.58) at −0.05 eV.", "The remaining notes are on the crystal's structure and ground state.", "The magnetic order is undecided, since the lowest states are too close to rank with confidence."]}, "run_times": {"this_property": ["Our DFT code, r²SCAN single point with density of states, 2 runs (28 atoms, 63 k-points, 300-point k-mesh for the density of states, spin-polarised): 3.0 to 3.1 min each on 16 vCPUs (AMD EPYC)."]}}